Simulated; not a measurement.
{"series": "Core levels of the products of the adsorption of the disubstituted silanes, SiH2X2, on Mo(110), with half a layer of O in threefold hollows (2×1)", "what_changes": "the group X", "about": "These values are gathered from the members' own records, and the series may have further members that aren't given here. A pair of members is compared in the methods that have both. The methods disagree on it if two put it in opposite orders, each by more than any stated margin, and it's otherwise too close to tell if one is within that margin. Signs are counted likewise. A percentage is null where the mean size is within the margin. Agreement between methods doesn't show that they're right.", "quantities": [{"quantity": "Si 2p3/2 binding energy from the Fermi level, in eV", "methods_and_checks": ["Plane-wave PAW DFT in VASP 6.6.1, as the difference of total energies with and without a core hole, corrected on a surface for the hole's periodic images. Each functional takes the same structure, which r²SCAN+rVV10 in our DFT code relaxed, mostly from a learned potential's proposal. Each element's binding energies are tied to one measured line, so the functionals' agreement on their size shows little, and it's their changes between members that test them. The runs have a frozen core, and on our test molecules r²SCAN's 2p shifts of Al, Si, P and S were on average 6 to 7% larger than all-electron PySCF's, by up to 0.6 eV, and some metals' were off by as large a share or more. A small shift whose initial- and final-state parts nearly cancel can be off by a larger one. A member with unlike atoms of an element gives the sort that its note names. Unless the quantity names an element, that atom can be of another element from one member to the next, as the one that binds comes first. Outside metals each face has its own zero, its vacuum level, so a change of binding energy between faces includes that of their potentials, and spectra wouldn't show it as it stands. Members can differ in their site and coverage, and their own records have the known errors."], "members": [{"member": "SiH2Cl2", "note": "2p3/2 of Si in ClH2Si, bonded to 2 H and Cl, and to O of the surface; its sort is unchecked against measurements", "r²SCAN": 102.2, "RPBE": 102.12, "PBEsol": 102.03}, {"member": "SiH2I2", "note": "2p3/2 of Si in SiH2, bonded to 2 H, and to 2 O of the surface; its sort is unchecked against measurements", "r²SCAN": 101.89, "RPBE": 101.79, "PBEsol": 101.73}, {"member": "SiH2(NEt2)2", "note": "2p3/2 of Si in C8H21N2Si, bonded to H and 2 N, and to O of the surface; its sort is unchecked against measurements", "r²SCAN": 101.24, "RPBE": 101.23, "PBEsol": 101.12}, {"member": "SiH2(NHtBu)2", "note": "2p3/2 of Si in C8H21N2Si, bonded to H and 2 N, and to O of the surface; its sort is unchecked against measurements", "r²SCAN": 101.75, "RPBE": 101.73, "PBEsol": 101.64}], "agreement": {"margin": 0.1, "all methods": {"on_each_member's_sign": {"agree": 4, "disagree": 0}, "on_each_pair's_order": {"agree": 5, "disagree": 0, "too_close_to_tell": 1}}, "RPBE against r²SCAN": {"on_each_member's_sign": {"agree": 4, "disagree": 0}, "on_each_pair's_order": {"agree": 5, "disagree": 0, "too_close_to_tell": 1}, "mean_difference": -0.0525, "mean_absolute_difference_as_percent_of_the_mean_size": 0.1, "mean_absolute_difference_in_changes_between_members_as_percent_of_their_mean_size": 10.9}, "PBEsol against r²SCAN": {"on_each_member's_sign": {"agree": 4, "disagree": 0}, "on_each_pair's_order": {"agree": 5, "disagree": 0, "too_close_to_tell": 1}, "mean_difference": -0.14, "mean_absolute_difference_as_percent_of_the_mean_size": 0.1, "mean_absolute_difference_in_changes_between_members_as_percent_of_their_mean_size": 7.3}}}, {"quantity": "shift of the named atom's line from the free molecule's, in eV", "methods_and_checks": ["Plane-wave PAW DFT in VASP 6.6.1, as the difference of total energies with and without a core hole, corrected on a surface for the hole's periodic images. Each functional takes the same structure, which r²SCAN+rVV10 in our DFT code relaxed, mostly from a learned potential's proposal. Each element's binding energies are tied to one measured line, so the functionals' agreement on their size shows little, and it's their changes between members that test them. The runs have a frozen core, and on our test molecules r²SCAN's 2p shifts of Al, Si, P and S were on average 6 to 7% larger than all-electron PySCF's, by up to 0.6 eV, and some metals' were off by as large a share or more. A small shift whose initial- and final-state parts nearly cancel can be off by a larger one. A member with unlike atoms of an element gives the sort that its note names. Unless the quantity names an element, that atom can be of another element from one member to the next, as the one that binds comes first. Outside metals each face has its own zero, its vacuum level, so a change of binding energy between faces includes that of their potentials, and spectra wouldn't show it as it stands. Members can differ in their site and coverage, and their own records have the known errors."], "members": [{"member": "SiH2Cl2", "note": "2p3/2 of Si in ClH2Si, bonded to 2 H and Cl, and to O of the surface; counted from free SiH2Cl2's Si bonded to 2 H and 2 Cl; its sort is unchecked against measurements", "r²SCAN": -1.55, "RPBE": -1.67, "PBEsol": -1.56}, {"member": "SiH2I2", "note": "2p3/2 of Si in SiH2, bonded to 2 H, and to 2 O of the surface; counted from free SiH2I2's Si bonded to 2 H and 2 I; its sort is unchecked against measurements", "r²SCAN": -1.04, "RPBE": -1.15, "PBEsol": -1.08}, {"member": "SiH2(NEt2)2", "note": "2p3/2 of Si in C8H21N2Si, bonded to H and 2 N, and to O of the surface; counted from free SiH2(NEt2)2's Si bonded to 2 H and 2 N; its sort is unchecked against measurements", "r²SCAN": 0.22, "RPBE": 0.11, "PBEsol": 0.22}, {"member": "SiH2(NHtBu)2", "note": "2p3/2 of Si in C8H21N2Si, bonded to H and 2 N, and to O of the surface; counted from free SiH2(NHtBu)2's Si bonded to 2 H and 2 N; its sort is unchecked against measurements", "r²SCAN": 0.57, "RPBE": 0.46, "PBEsol": 0.58}], "agreement": {"margin": 0.1, "all methods": {"on_each_member's_sign": {"agree": 4, "disagree": 0}, "on_each_pair's_order": {"agree": 6, "disagree": 0}}, "RPBE against r²SCAN": {"on_each_member's_sign": {"agree": 4, "disagree": 0}, "on_each_pair's_order": {"agree": 6, "disagree": 0}, "mean_difference": -0.112, "mean_absolute_difference_as_percent_of_the_mean_size": 13.3, "mean_absolute_difference_in_changes_between_members_as_percent_of_their_mean_size": 0.4}, "PBEsol against r²SCAN": {"on_each_member's_sign": {"agree": 4, "disagree": 0}, "on_each_pair's_order": {"agree": 6, "disagree": 0}, "mean_difference": -0.01, "mean_absolute_difference_as_percent_of_the_mean_size": 1.8, "mean_absolute_difference_in_changes_between_members_as_percent_of_their_mean_size": 2.1}}}, {"quantity": "shift from the substrate's own line, of a surface atom that the species has changed, in eV", "methods_and_checks": ["Plane-wave PAW DFT in VASP 6.6.1, as the difference of total energies with and without a core hole, corrected on a surface for the hole's periodic images. Each functional takes the same structure, which r²SCAN+rVV10 in our DFT code relaxed, mostly from a learned potential's proposal. Each element's binding energies are tied to one measured line, so the functionals' agreement on their size shows little, and it's their changes between members that test them. The runs have a frozen core, and on our test molecules r²SCAN's 2p shifts of Al, Si, P and S were on average 6 to 7% larger than all-electron PySCF's, by up to 0.6 eV, and some metals' were off by as large a share or more. A small shift whose initial- and final-state parts nearly cancel can be off by a larger one. A member with unlike atoms of an element gives the sort that its note names. Unless the quantity names an element, that atom can be of another element from one member to the next, as the one that binds comes first. Outside metals each face has its own zero, its vacuum level, so a change of binding energy between faces includes that of their potentials, and spectra wouldn't show it as it stands. Members can differ in their site and coverage, and their own records have the known errors."], "members": [{"member": "SiH2Cl2", "note": "3d5/2 of surface Mo bonded to O and 10 Mo, and to Cl of the species; its sort is unchecked against measurements", "r²SCAN": 0.21, "RPBE": 0.16, "PBEsol": 0.16}, {"member": "SiH2I2", "note": "3d5/2 of surface Mo bonded to O and 10 Mo, and to I of the species; its sort is unchecked against measurements", "r²SCAN": 0.19, "RPBE": 0.14, "PBEsol": 0.14}, {"member": "SiH2(NEt2)2", "note": "3d5/2 of surface Mo bonded to O, H and 10 Mo; its sort is unchecked against measurements", "r²SCAN": 0.13, "RPBE": 0.08, "PBEsol": 0.08}, {"member": "SiH2(NHtBu)2", "note": "3d5/2 of surface Mo bonded to O, H and 10 Mo; its sort is unchecked against measurements", "r²SCAN": 0.1, "RPBE": 0.06, "PBEsol": 0.05}], "agreement": {"margin": 0.1, "all methods": {"on_each_member's_sign": {"agree": 2, "disagree": 0, "too_close_to_tell": 2}, "on_each_pair's_order": {"agree": 0, "disagree": 0, "too_close_to_tell": 6}}, "RPBE against r²SCAN": {"on_each_member's_sign": {"agree": 2, "disagree": 0, "too_close_to_tell": 2}, "on_each_pair's_order": {"agree": 0, "disagree": 0, "too_close_to_tell": 6}, "mean_difference": -0.0475, "mean_absolute_difference_as_percent_of_the_mean_size": 30.2, "mean_absolute_difference_in_changes_between_members_as_percent_of_their_mean_size": null}, "PBEsol against r²SCAN": {"on_each_member's_sign": {"agree": 2, "disagree": 0, "too_close_to_tell": 2}, "on_each_pair's_order": {"agree": 1, "disagree": 0, "too_close_to_tell": 5}, "mean_difference": -0.05, "mean_absolute_difference_as_percent_of_the_mean_size": 31.7, "mean_absolute_difference_in_changes_between_members_as_percent_of_their_mean_size": null}}}, {"quantity": "N 1s binding energy from the Fermi level, in eV", "methods_and_checks": ["Plane-wave PAW DFT in VASP 6.6.1, as the difference of total energies with and without a core hole, corrected on a surface for the hole's periodic images. Each functional takes the same structure, which r²SCAN+rVV10 in our DFT code relaxed, mostly from a learned potential's proposal. Each element's binding energies are tied to one measured line, so the functionals' agreement on their size shows little, and it's their changes between members that test them. The runs have a frozen core, and on our test molecules r²SCAN's 2p shifts of Al, Si, P and S were on average 6 to 7% larger than all-electron PySCF's, by up to 0.6 eV, and some metals' were off by as large a share or more. A small shift whose initial- and final-state parts nearly cancel can be off by a larger one. A member with unlike atoms of an element gives the sort that its note names. Unless the quantity names an element, that atom can be of another element from one member to the next, as the one that binds comes first. Outside metals each face has its own zero, its vacuum level, so a change of binding energy between faces includes that of their potentials, and spectra wouldn't show it as it stands. Members can differ in their site and coverage, and their own records have the known errors."], "members": [{"member": "SiH2(NEt2)2", "note": "1s of N in C8H21N2Si, bonded to 2 C and Si; its sort is unchecked against measurements", "r²SCAN": 398.11, "RPBE": 398.18, "PBEsol": 398.23}, {"member": "SiH2(NHtBu)2", "note": "1s of N in C8H21N2Si, bonded to H, C and Si; the mean of 1 at 398.50 and 1 at 398.54 in r²SCAN; its sort is unchecked against measurements", "r²SCAN": 398.52, "RPBE": 398.57, "PBEsol": 398.61}], "agreement": {"margin": 0.1, "all methods": {"on_each_member's_sign": {"agree": 2, "disagree": 0}, "on_each_pair's_order": {"agree": 1, "disagree": 0}}, "RPBE against r²SCAN": {"on_each_member's_sign": {"agree": 2, "disagree": 0}, "on_each_pair's_order": {"agree": 1, "disagree": 0}, "mean_difference": 0.06, "mean_absolute_difference_as_percent_of_the_mean_size": 0.0, "mean_absolute_difference_in_changes_between_members_as_percent_of_their_mean_size": 4.9}, "PBEsol against r²SCAN": {"on_each_member's_sign": {"agree": 2, "disagree": 0}, "on_each_pair's_order": {"agree": 1, "disagree": 0}, "mean_difference": 0.105, "mean_absolute_difference_as_percent_of_the_mean_size": 0.0, "mean_absolute_difference_in_changes_between_members_as_percent_of_their_mean_size": 7.3}}}, {"quantity": "C 1s binding energy from the Fermi level, in eV", "methods_and_checks": ["Plane-wave PAW DFT in VASP 6.6.1, as the difference of total energies with and without a core hole, corrected on a surface for the hole's periodic images. Each functional takes the same structure, which r²SCAN+rVV10 in our DFT code relaxed, mostly from a learned potential's proposal. Each element's binding energies are tied to one measured line, so the functionals' agreement on their size shows little, and it's their changes between members that test them. The runs have a frozen core, and on our test molecules r²SCAN's 2p shifts of Al, Si, P and S were on average 6 to 7% larger than all-electron PySCF's, by up to 0.6 eV, and some metals' were off by as large a share or more. A small shift whose initial- and final-state parts nearly cancel can be off by a larger one. A member with unlike atoms of an element gives the sort that its note names. Unless the quantity names an element, that atom can be of another element from one member to the next, as the one that binds comes first. Outside metals each face has its own zero, its vacuum level, so a change of binding energy between faces includes that of their potentials, and spectra wouldn't show it as it stands. Members can differ in their site and coverage, and their own records have the known errors."], "members": [{"member": "SiH2(NEt2)2", "note": "1s of C in C8H21N2Si, bonded to 2 H, N and C; its sort is unchecked against measurements", "r²SCAN": 285.59, "RPBE": 285.65, "PBEsol": 285.56}, {"member": "SiH2(NHtBu)2", "note": "1s of C in C8H21N2Si, bonded to N and 3 C; its sort is unchecked against measurements", "r²SCAN": 286.33, "RPBE": 286.4, "PBEsol": 286.4}], "agreement": {"margin": 0.1, "all methods": {"on_each_member's_sign": {"agree": 2, "disagree": 0}, "on_each_pair's_order": {"agree": 1, "disagree": 0}}, "RPBE against r²SCAN": {"on_each_member's_sign": {"agree": 2, "disagree": 0}, "on_each_pair's_order": {"agree": 1, "disagree": 0}, "mean_difference": 0.065, "mean_absolute_difference_as_percent_of_the_mean_size": 0.0, "mean_absolute_difference_in_changes_between_members_as_percent_of_their_mean_size": 1.4}, "PBEsol against r²SCAN": {"on_each_member's_sign": {"agree": 2, "disagree": 0}, "on_each_pair's_order": {"agree": 1, "disagree": 0}, "mean_difference": 0.02, "mean_absolute_difference_as_percent_of_the_mean_size": 0.0, "mean_absolute_difference_in_changes_between_members_as_percent_of_their_mean_size": 13.5}}}]}